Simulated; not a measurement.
{"film": "amorphous In–Ga–Zn oxide (In:Ga:Zn = 10:1:1)", "defect": "one added H", "series": "Added H atoms in amorphous In–Ga–Zn oxide (In:Ga:Zn = 10:1:1), from site to site", "method": "Plane-wave PAW DFT in our DFT code, at the one k-point (¼, ¼, ¼) and at the film's own fixed lattice. r²SCAN found the structures, with the middle of a smooth cutoff at 330 eV in the searches and then at 540 eV. HSE06, DD-PBE0 and HISS are single points at those structures, at 510 eV. DD-PBE0 has 1/ε∞ = 0.25 of exact exchange, by the film's calculated ε∞, and HISS is a double range-separated hybrid. An even number of electrons was relaxed without spin, and then tested for a lower magnetic state in r²SCAN, but in the hybrids only at saddles with a narrow gap. \"HSE06, relaxed\" is no single point, but has each structure converged again in HSE06. At each charge DFT relaxed starting structures about the site, and for a full shell that stayed there a learned potential proposed more. The lowest form at the site was taken, which needn't be the lowest in the cell. Where hops were searched, it then settled, step by step, into any lower minimum that it reaches with its electrons kept, either over less than 0.2 eV or, if that minimum is no hop away, by a way no higher than its lowest hop. Values are for the settled form unless they say otherwise. H was searched throughout one sphere, of radius 3.5 Å about an O, so its forms lie at different places. At +1 it's a hydroxyl. At −1 it was searched as H⁻ on metal, and separately as a hydroxyl beside two electrons that metals trap within 4.2 Å of the H, and a level takes the lower of those in each method unless it says otherwise. That second search mostly began by drawing two metals together as the O between them made way. It had no learned potential, hops or settling, so how fast its form arises is unknown, and charge 0 wasn't started from it. A formation energy has the Fermi level at the conduction edge, counts O from ½O₂ and H from ½H₂ at rest, and has Kumagai and Oba's correction for a charge's images. A level (q/q′) is the Fermi level at which those charges tie. Levels are counted from the same method's conduction edge in the perfect cell, with its atoms at rest, so a negative one is in the gap and a positive one in the band. That edge is at Γ, from a 2×2×2 mesh. Electrons that spread over more than a quarter of the atoms are the band's, and give no value. Atoms' shares and charges, lengths and harmonic wavenumbers are r²SCAN's. A free energy adds the ideal gas and three modes for each atom that comes or goes, and no other change in the film's vibrations or edges. To see whether the glass itself had relaxed, each full shell's form was undone, with any missing O put back in the best of up to 25 holes. A form one hop away wasn't, and may include such a gain. It's the end of one of the lowest few hops, and others may end lower. In, Ga and Zn count as bonded to O within 2.65, 2.35 and 2.5 Å, and to H within 2.45, 2.2 and 2.25. A bond to O is broken or made if it passes that by 0.15 Å on both sides. Coordinates are in Å from the O, the vacant site, the H or the middle of two H.", "film's_making": "The film is modelled by 7 cubic, periodic and stoichiometric cells of 177 atoms, with no surface and no hydrogen of their own. A learned potential cooled each from a melt, at 30 K/ps from 1,900 to 700 K, at no pressure. Most compositions were cooled more slowly, but those like this one then tend to crystallise. 1 more of this film's cells was dropped for beginning to crystallise. r²SCAN relaxed the cells to zero pressure, though a cube keeps a shear stress of about 1 GPa, and aged them: it put a vacancy (neutral, and +2) or a proton at each O, or a hydride beside each metal atom, relaxed, undid that and relaxed again, and kept any form that was over 0.04 eV lower with no O–O or metal–metal bond. A wider search can still find lower ones. A sputtered or ALD film isn't made so, and its structure may differ.", "known_errors": "At 34 sites r²SCAN's search was repeated with twice the effort and another seed. Of their 60 forms, 49 kept their energy within 0.05 eV. Seven came out lower, by up to 0.4 eV (about 30% of r²SCAN's gap), and four higher, by up to 0.75. Forms in five compositions were relaxed again in cells eight times as large, in r²SCAN at the lower cutoff and with no new search. Some bare vacancies then gave their electrons to the band, and fell by 0.4 to 1.5 eV (30% of r²SCAN's gap or more), so the small cell can hold forms that a film wouldn't. They were all three neutral ones whose filled level lay within 0.3 eV of the conduction edge, three of 13 from there to 0.7, and seven of nine at +1 within 0.6, but none of 13 deeper forms. With electrons kept at the defect, 39 levels moved by 0.05 eV (root mean square; 4% of that gap), and 81 formation energies by 0.06, but 20 others, in which more than five atoms move over 0.5 Å, by 0.18 (15%). At the same structures, 16 r²SCAN levels differed in VASP by 0.04 eV, and 40 formation energies by 0.07 (root mean squares; 3 and 5% of the gap). From each method's conduction edge, 29 levels lay on average 0.57 eV higher in r²SCAN than in the RPA with G₀W₀'s edge, and 0.40 higher in HSE06 (19 and 14% of G₀W₀'s gap). DD-PBE0's and HISS's differed from the RPA's by 2 and 5% of it (root mean squares), though their gaps are 17% wider. Those tests were made before the hydroxyl was searched at −1. With about twice the starts its energy stayed within 0.05 eV at 17 of 24 sites, fell at six, by up to 0.3 eV (about 25% of r²SCAN's gap), and rose at one, by 0.4. A site then also starts from the whole cell's other minima, which lowered about one in eight, by a median of 0.3 eV and up to 1.2. Others may be missed by as much. In cells eight times as large, 20 forms with two electrons trapped beside one H were relaxed again too. Five of the nine whose filled level lay over r²SCAN's conduction edge or within 0.3 eV of it gave them to the band, but none of 11 deeper ones. With their electrons kept, their levels moved by 0.05 eV (root mean square; 3% of r²SCAN's gap). With the hydroxyl, 13 r²SCAN levels differed in VASP by 0.02 eV (2% of the gap), and 11 lay on average 0.57 eV over the RPA's, HSE06's 0.36 over, DD-PBE0's 0.04 under and HISS's 0.06 over (19, 12, 1 and 2% of G₀W₀'s gap). The correction for images puts its whole charge at the H, which by a model of two point charges lowers its level by about 0.02 eV.", "lab_check": "We found no measured thermodynamic level or formation energy of this defect in an amorphous film, so those and their trends with composition are unchecked. r²SCAN and HSE06 make H a shallow donor in crystalline ZnO, In₂O₃ and β-Ga₂O₃, as H or muonium is observed to be, while DD-PBE0 and HISS put its (+1/−1) level 0.3 eV under β-Ga₂O₃'s conduction edge. In dense amorphous InGaZnO₄ each method makes the lowest H⁺ stabler than the lowest H⁻ up to the conduction edge, in all eight cells, and in HSE06 no neutral atom was stable at any of 58 sites, as measured carriers and muons imply. A hydroxyl beside two trapped electrons, which was searched after that check, is stabler than the cell's lowest H⁺ at the edge in one of them in DD-PBE0 and HISS, and in none in r²SCAN or HSE06. With no bar set, H⁻'s filled level there (at the 50 or so sites where it stood out from the valence band) was on average 27% shallower in HSE06 than a measured state that grows with H but may be OH's, and 3 to 6% deeper in HISS and DD-PBE0. Five of hydrogen's harmonic wavenumbers in crystalline ZnO and In₂O₃ were 5.3% from measured ones in r²SCAN (root mean square, with the stretches' anharmonicity taken out), which just misses our bar of 5%. HSE06's gap of amorphous InGaZnO₄ is 21% under measured ones, and DD-PBE0's and HISS's are 8 to 9% over.", "cell": {"atoms": "In60 Ga6 Zn6 O105", "side_Å": 13.31, "film's_density_g/cm³": 6.57}, "site": "cell 2, site 75, an O that was chosen at random, apart from its cell's others", "cell's_gap_eV": {"r²SCAN": 1.1, "HSE06": 2.11, "DD-PBE0": 2.8, "HISS": 3.0, "HSE06, relaxed": 2.17}, "calculated_static_permittivity_in_the_correction": 14.6, "charges": [{"charge": "+1", "starting_structures": "53, of which 11 went to another place or bonding", "hydrogen_is": "a hydroxyl", "hydrogen": [{"nearest_O_Å": 0.974, "next_O_Å": 2.29, "between_those_O_Å": 2.81, "nearest_O's_metals": "In at 2.24 Å (6 O), In at 2.28 Å (6 O), In at 2.36 Å (6 O)", "Bader_charge_e": 0.59}], "from_the_chosen_site_Å": 3.09, "film's_change": {"furthest_move": "In by 1.46 Å", "move_over_0.5_Å": "3 In and 3 O", "bonds_broken": "5 In–O and 1 Ga–O", "bonds_made": "4 In–O"}, "H's_wavenumbers_cm⁻¹": [3621, 915, 729], "of_which_the_images'_correction_in_r²SCAN_eV": 0.1, "a_lower_form_one_hop_away": {"hop": "the proton moves to another O"}}, {"charge": "0", "searched_without": "any start from the hydroxyl beside trapped electrons, which with one electron may be a form too, and the lowest", "starting_structures": "2, of which 2 gave electrons to the conduction band", "no_form": "r²SCAN found none here, and the hybrids weren't tried."}, {"charge": "−1", "searched_as": "H⁻ on metal", "starting_structures": "45, of which 9 went to another place or bonding and 11 gave electrons to the conduction band", "hydrogen_is": "H on metal", "hydrogen": [{"nearest_O_Å": 2.457, "its_metals": "In at 1.92 Å (5 O), In at 1.98 Å (5 O)", "Bader_charge_e": -0.42}], "from_the_chosen_site_Å": 3.0, "film's_change": {"furthest_move": "O by 0.62 Å", "move_over_0.5_Å": "1 O", "bonds_broken": "1 Zn–O", "bonds_made": "1 In–O"}, "H's_wavenumbers_cm⁻¹": [1228, 1136, 688], "highest_filled_Kohn–Sham_level_with_over_8%_on_H,_where_near_or_over_the_valence_edge_eV": {"r²SCAN": -0.66, "HSE06": -1.41, "DD-PBE0": -2.09, "HISS": -2.14, "HSE06, relaxed": -1.53}, "of_which_the_images'_correction_in_r²SCAN_eV": 0.08, "to_add_for_a_free_energy_eV": {"for its H, against 0.05 bar of H₂": {"100 °C": 0.31, "250 °C": 0.43}}}, {"charge": "−1", "searched_as": "a hydroxyl beside two trapped electrons", "starting_structures": "104, of which 77 gave electrons to the conduction band, 5 went to another place or bonding and 1 trapped their charge elsewhere in the film", "hydrogen_is": "a hydroxyl", "hydrogen": [{"nearest_O_Å": 0.969, "next_O_Å": 2.3, "between_those_O_Å": 2.88, "nearest_O's_metals": "In at 2.15 Å (6 O), In at 2.27 Å (5 O), In at 2.48 Å (6 O)", "Bader_charge_e": 0.57}], "trapped_electrons": {"of_the_highest_filled_level": "Ga with 3 O has 18% (and gains 0.66 e), In with 4 O has 9% (and gains 0.30 e)", "closest_of_those_metals": "Ga–In at 2.81 Å, against 4.50 in the perfect film"}, "from_the_chosen_site_Å": 2.74, "film's_change": {"furthest_move": "Ga by 1.55 Å", "move_over_0.5_Å": "1 Ga and 1 O", "bonds_broken": "2 Ga–O", "bonds_made": "1 In–O"}, "H's_wavenumbers_cm⁻¹": [3680, 944, 588], "trapped_electrons'_Kohn–Sham_level_eV": {"r²SCAN": 0.22, "HSE06": -0.11, "DD-PBE0": -0.72, "HISS": -0.42, "HSE06, relaxed": -0.44}, "of_which_the_images'_correction_in_r²SCAN_eV": 0.05, "relaxed_at_+1,_in_r²SCAN_at_the_lower_cutoff": {"over_the_form_given_at_+1_eV": 0.27, "film's_furthest_atom_from_its_first_place_Å": 1.18}}], "stable_charge_at_the_conduction_edge,_before_any_hop": {"r²SCAN": "+1", "HSE06": "+1", "DD-PBE0": "+1", "HISS": "+1", "HSE06, relaxed": "+1"}, "those_methods_agree_on_it": true, "notes": ["At charge +1, the film doesn't go back once the defect is undone, but in r²SCAN stays 0.08 eV over where it began.", "In the second form at −1, in r²SCAN and HSE06, the highest filled level lies over the conduction edge or within 0.3 eV of it, so in a larger cell the band may take its electrons."], "note_on_the_runs": "A run of rough relaxations has up to four, with the time of all and the steps of the longest.", "run_times": ["rough r²SCAN relaxations of a search, in our DFT code, 32 runs (177 to 178 atoms): 32 to 590 s each on 8 vCPUs (AMD EPYC, Intel Xeon).", "relaxations with a learned potential, and not DFT, 2 runs (178 atoms): 8 s each on one shared H100.", "r²SCAN relaxation and single point, in our DFT code, 5 runs (177 to 178 atoms): 201 to 363 s each on 8 vCPUs (AMD EPYC, Intel Xeon).", "single points in HSE06, DD-PBE0, HISS, with the search for lower states, in our DFT code, 3 runs (177 to 178 atoms): 40 to 50 s each on one H200.", "HSE06 relaxation and single point, in our DFT code, 3 runs (177 to 178 atoms): 21 to 27 s each on one H200.", "r²SCAN force constants by finite differences, in our DFT code, 3 runs (178 atoms): 301 to 724 s each on 8 vCPUs (AMD EPYC, Intel Xeon).", "the molecule H₂ in each method, in our DFT code (2 atoms): 65 s on one H200.", "rough r²SCAN relaxations of a search, in our DFT code, 28 runs (177 to 178 atoms): 202 to 2,373 s each on 4 vCPUs (AMD EPYC, Intel Xeon).", "single points in HSE06, DD-PBE0, HISS, with the search for lower states, in our DFT code (178 atoms): 1,765 s on 16 vCPUs (Intel Xeon).", "HSE06 relaxation and single point, in our DFT code (178 atoms): 2,255 s on 16 vCPUs (Intel Xeon).", "single points in r²SCAN, HSE06, DD-PBE0, HISS, with the search for lower states, in our DFT code (177 atoms): 156 s on one H200.", "single points in HSE06, with the search for lower states, in our DFT code (177 atoms): 43 s on one H200."]}